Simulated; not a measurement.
{"formula": "Ba2Zn2Sn", "space_group": "Cmmm", "property": "orbital make-up of the electronic states", "method": {"name": "r²SCAN, with Löwdin's projections of the states", "program": "our DFT code", "known_error": "In our tests on 61 crystals, our DFT code and VASP agreed within 0.05 eV on a centre and 1 point on a share nine times in ten, but another choice of orbitals often changes a share by 10 to 60% of itself, and typically moves a centre by 0.1 eV, or by 0.3 for an early metal's d and 0.7 for a metal's p."}, "notes": ["Our DFT code projects the states on free atoms' orbitals, made orthogonal by Löwdin's method, and our own script averages over energy, so counts and shares are approximate.", "A shell's centre is the mean energy of the middle 80% of its filled states, over all its element's atoms, and its marks are the means around their 10% and 90% points. Its count includes its share of the bonds, so a formally empty shell has one too.", "In our tests against measurement (in arXiv:1505.05245 and arXiv:2007.11150), r²SCAN put the d states of Zn and Cd 1.6 to 3.2 eV too high.", "Energies are from the Fermi level, and states are counted down to −17 eV. A shell may have gaps between its marks, so its centre is a mean and needn't be a level. Weight in a distant band can pull a mark far out, and the centre too.", "Densities of states are of both spins, and are converged to about 5%, except beside narrow peaks and in dips. Those at the Fermi level are averaged over about 0.1 eV, so beside a steep edge they take in its tail.", "The rest of the states lies in shells that aren't named, such as most elements' outer s, or in no orbital, as between the atoms. Most metals' empty p shells aren't projected on, so their neighbours' counts and shares take in part of that weight.", "The empty d shell of Ba is projected on for the shares, and not for the counts.", "The d shell of Ba is wide enough to take in part of the neighbours' states, so its weight at the Fermi level can be too high.", "These states are calculated without spin–orbit coupling, which would split Ba 5p and Sn 5p."], "values": {"filled_shells": {"Ba 5p": {"electrons_per_atom": 6.0, "centre_eV": -13.91, "lower_mark_eV": -14.4, "upper_mark_eV": -13.6}, "Zn 3d": {"electrons_per_atom": 10.0, "centre_eV": -7.41, "lower_mark_eV": -7.6, "upper_mark_eV": -7.2}, "Sn 5s": {"electrons_per_atom": 1.8, "centre_eV": -6.75, "lower_mark_eV": -7.6, "upper_mark_eV": -4.4}, "Sn 5p": {"electrons_per_atom": 3.9, "centre_eV": -1.3, "lower_mark_eV": -3.8, "upper_mark_eV": -0.4}}, "states_at_the_fermi_level_per_eV_per_atom": 0.49, "mean_states_per_eV_per_atom_in_ranges_from_the_fermi_level": {"−1.5 to 0 eV": 0.65, "−0.3 to 0 eV": 0.48, "0 to 0.3 eV": 0.56, "0 to 1.5 eV": 0.61}, "shares_at_the_fermi_level_percent": {"Ba 5d": 46, "Sn 5p": 24, "Sn 5s": 1, "the rest": 29}, "states_at_the_fermi_level_per_eV_per_atom_of_its_element": {"Ba 5d": 0.56, "Zn 3d": 0.004, "Sn 5s": 0.027, "Sn 5p": 0.58}}, "structure": {"cell": {"a": 4.861, "b": 15.046, "c": 4.261}, "sites": [["Ba", "4i", 0, 0.1171, 0], ["Zn", "4j", 0, 0.294, 0.5], ["Sn", "2c", 0.5, 0, 0.5]], "relaxed_in": "r²SCAN", "starting_structure": "a calculated one from the Alexandria database"}, "ground_state": {"method": "r²SCAN", "program": "our DFT code", "energy_above_hull_meV_per_atom": 148, "magnetic_order": "none"}, "notes_on_the_results": {"notes": ["Within 1.5 eV of the Fermi level the density of states, per eV and atom and averaged over about 0.1 eV, is highest (0.88) at −0.85 eV. Within 1.5 eV of the Fermi level it is lowest (0.46) at the upper end of that range."]}, "run_times": {"this_property": ["Our DFT code, r²SCAN single point with density of states, 2 runs (5 atoms, 8×8×8 k-mesh, 3,136-point k-mesh for the density of states): 20 to 22 s each on 16 vCPUs (AMD EPYC).", "Of these, the runs added for the analysis of the shells (methods run: r²SCAN) used 5.9 vCPU-minutes.", "Of these, the runs added for the analysis of the Fermi level (methods run: r²SCAN) used 5.3 vCPU-minutes.", "A calculation may also rest on runs that weren't added for it."]}}